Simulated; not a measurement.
{"formula": "FrBi5S8", "space_group": "C2/m", "property": "relaxed structure and formation energy", "method": {"name": "r²SCAN+rVV10", "program": "dft", "known_error": "On compounds with a large volume per atom in our tests, it missed measured formation enthalpies by 0.06 eV per atom and volumes by 1.7% on average."}, "notes": ["A learned potential took the relaxation's first steps, and DFT finished it. No distortion of lower symmetry was looked for, except any that an order of spins or orbitals brings, so the crystal may be unstable against one.", "The values with spin–orbit coupling rest on a further run, with no atom moved. All the others leave it out. In our tests on four compounds of Pb, formation energies lay 0.12 eV per atom below measured enthalpies on average without the coupling, and 0.03 below with it.", "The hull is built from a list of measured and predicted phases of these elements, in the same method. Most of those were relaxed by a learned potential and then loosely by DFT, which in a few left the potential's cell as it was.", "A label such as Bi1 counts that element's sites, in the structure's order.", "Our list of phases has no other structure of this formula, so none was compared.", "Nearly all the compounds of Fr from which the hull is built are copies of like elements' compounds, so a missing competing phase is likelier than usual.", "Francium has no stable isotope, so this crystal is radioactive.", "Without spin–orbit coupling, the gap in r²SCAN+rVV10 of a compound of Pb, Bi or Po can be far wider than the real one, as it is in PbTe and Bi₂Te₃.", "With spin–orbit coupling a gap in r²SCAN+rVV10 is usually too narrow, so it needn't be nearer the real one than the gap without."], "structure": {"cell": {"a": 20.58, "b": 4.047, "c": 9.946, "beta": 103.24}, "sites": [["Fr", "2a", 0, 0, 0], ["Bi", "2d", 0, 0.5, 0.5], ["Bi", "4i", 0.1566, 0, 0.4564], ["Bi", "4i", 0.2025, 0, 0.8431], ["S", "4i", 0.075, 0, 0.657], ["S", "4i", 0.2692, 0, 0.3472], ["S", "4i", 0.3334, 0, 0.0018], ["S", "4i", 0.4161, 0, 0.6905]], "relaxed_in": "r²SCAN+rVV10", "before_relaxation": {"source": "a guess, made by putting other elements into another crystal's structure, with its cell estimated from like compounds, by learned potentials and a fit to DFT's volumes", "space_group": "C2/m", "cell": {"a": 20.917, "b": 4.082, "c": 10.146, "beta": 104.6}, "sites": [["Fr", "2a", 0, 0, 0], ["Bi", "2d", 0, 0.5, 0.5], ["Bi", "4i", 0.1565, 0, 0.4571], ["Bi", "4i", 0.2045, 0, 0.8401], ["S", "4i", 0.0779, 0, 0.6507], ["S", "4i", 0.2675, 0, 0.3471], ["S", "4i", 0.3327, 0, 0.0113], ["S", "4i", 0.4179, 0, 0.6879]]}}, "values": {"formation_energy_eV_per_atom": -0.576, "energy_above_hull_meV_per_atom": 22, "band_gap_eV": 1.27, "gap_is_direct": false, "least_direct_gap_eV": 1.41, "density_g_per_cm3": 6.28, "volume_Å3_per_atom": 28.8, "magnetic_order": "none", "formation_energy_with_spin_orbit_eV_per_atom": -0.457, "band_gap_with_spin_orbit_eV": 0.83, "least_direct_gap_with_spin_orbit_eV": 0.95, "dimensions_of_bonding": 3, "is_polar": false, "nearest_neighbours_Å": {"Bi–S": 2.73, "Fr–S": 3.76}, "neighbours": {"Fr": "10 S (4 at 3.76, 4 at 3.99 and 2 at 4.05 Å) and 2 Fr at 4.05 Å", "Bi1 and Bi3": "6 S at 2.75 to 2.92 Å [BiS₆ octahedron, angles 82 to 95°]", "Bi2": "6 S at 2.73 to 2.98 Å [BiS₆ octahedron, angles 81 to 101°]", "S1": "4 Bi (2 at 2.79, 1 at 2.84 and 1 at 2.89 Å) and 1 Fr at 4.05 Å", "S2": "5 Bi (1 at 2.78, 2 at 2.92 and 2 at 2.98 Å)", "S3 and S4": "3 Bi at 2.73 to 2.84 Å and 2 Fr at 3.76 to 3.99 Å"}, "shortest_distances_of_other_pairs_Å": {"Bi–Bi": 3.74}, "lowest_mixture_of_other_formulas": [{"formula": "FrBi3S5", "space_group": "Pnma", "share_of_atoms": 0.643, "formation_energy_eV_per_atom": -0.679, "structure_is_by_analogy": true}, {"formula": "Bi2S3", "space_group": "Pnma", "share_of_atoms": 0.357, "formation_energy_eV_per_atom": -0.454, "structure_is_from": "the Materials Project"}], "energy_above_that_mixture_meV_per_atom": 22}, "notes_on_the_results": {"notes": ["Through its 6 S, Bi1 shares edges with 6 Bi, and corners with 4 Bi (Bi–S–Bi 132°). Through its 6 S, Bi2 shares a face with 1 Bi, edges with 6 Bi, and corners with 4 Bi (Bi–S–Bi 124 to 138°). Through its 6 S, Bi3 shares a face with 1 Bi, edges with 4 Bi, and corners with 6 Bi (Bi–S–Bi 124 to 138°). That count leaves out Fr.", "The formation energy is relative to bcc Fr (a calculated form, as the solid has never been made), rhombohedral Bi and orthorhombic S₈.", "The relaxed crystal is itself among the listed phases, one built by analogy with a form of CsBi₅S₈.", "No moments survive from a start with parallel spins.", "The band gap is indirect, from a point near k = (1, 0.31, 0) to a point near k = (0, 0, 0.17). The least direct gap lies at Γ. Here k is in the reciprocal axes of the conventional cell."]}, "run_times": {"relaxation_and_ground_state": ["The learned potential PET-MAD, first guess at the structure, which DFT may not use (14 atoms): 12 s on 4 vCPUs (AMD EPYC).", "r²SCAN+rVV10 single point, 2 runs (14 atoms): 67 s (25 k-points) and 2.2 min (24 k-points, spin-polarised) on 4 vCPUs (Intel Xeon).", "r²SCAN+rVV10 single point (14 atoms, 108 k-points): 25 s on 16 vCPUs (Intel Xeon).", "r²SCAN+rVV10 relaxation (14 atoms, 24 k-points, 8 steps): 90 s on 16 vCPUs (Intel Xeon).", "r²SCAN+rVV10 single point with band energies, 2 runs (14 atoms, 24 k-points): 10 s (bands at 63 k-points) and 17 s (bands at 24 k-points) on 16 vCPUs.", "r²SCAN+rVV10+SOC single point with band energies, 2 runs (14 atoms, 25 k-points): 72 s (bands at 12 k-points) and 6.6 min (with a search for the band edges over many further k-points) on 16 vCPUs.", "Together these used 2.9 vCPU-hours."]}}